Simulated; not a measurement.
{"formula": "Mn2Al3", "space_group": "P4_132", "property": "Bader charges", "method": {"name": "r²SCAN, with Bader's analysis of the density", "program": "our DFT code", "known_error": "In our tests on over 100 crystals, our DFT code's and VASP's mean charges of an element differed by 0.01 e in the median, and by about 0.3 e at most, in perchlorates, where our DFT code's match a calculation with all the electrons."}, "notes": ["Sites are numbered by element in the order of the structure's list, and are given only where an element's atoms differ by 0.05 e or more.", "A range is over the atoms of one site, which the magnetic order or its distortion makes unlike.", "A Bader charge is not an oxidation state: in a salt it's usually smaller, and in an alloy it also counts how the atoms share the space.", "Our own script averages the atoms' charges, and gives any maximum of the density on a bond between two like atoms of a non-metal or metalloid to those atoms.", "Electrons between the atoms, as in an electride, count as an atom's unless the density has a maximum there.", "The remaining notes are on the crystal's structure and ground state.", "r²SCAN can give a metal moments that are too large, or that the real one lacks, and can choose the wrong order."], "caution": "The crystal's structure or ground state is in some doubt; see the notes after the results.", "structure": {"cell": {"a": 6.538}, "sites": [["Mn", "8c", 0.0638, 0.0638, 0.0638], ["Al", "12d", 0.125, 0.2011, 0.4511]], "relaxed_in": "r²SCAN", "starting_structure": "a calculated one from the Materials Project"}, "values": {"mean_charges_e": {"Mn": -0.68, "Al": 0.45}, "charges_of_unlike_sites_e": {"Mn": {"from": -0.71, "to": -0.65}, "Al": {"from": 0.39, "to": 0.49}}, "mean_basin_volumes_Å3": {"Mn": 15.5, "Al": 13.0}}, "ground_state": {"method": "r²SCAN", "program": "our DFT code", "energy_above_hull_meV_per_atom": 92, "magnetic_order": "antiferromagnetic"}, "notes_on_the_results": {"notes": ["The remaining notes are on the crystal's structure and ground state.", "In its magnetic order, a distortion strains the crystal by up to 0.9% and shifts atoms by up to 0.04 Å, which is averaged out in the structure that is given."]}, "run_times": {"this_property": ["Our DFT code, r²SCAN single point with Bader charges (40 atoms, 160 k-points, spin-polarised): 2.6 min on 16 vCPUs (AMD EPYC)."]}}